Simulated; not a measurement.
{"formula": "Ag4RhF7", "space_group": "C2/m", "property": "Bader charges", "method": {"name": "r²SCAN, with Bader's analysis of the density", "program": "our DFT code", "known_error": "In our tests on over 100 crystals, our DFT code's and VASP's mean charges of an element differed by 0.01 e in the median, and by about 0.3 e at most, in perchlorates, where our DFT code's match a calculation with all the electrons."}, "notes": ["Sites are numbered by element in the order of the structure's list, and are given only where an element's atoms differ by 0.05 e or more.", "A Bader charge is not an oxidation state: in a salt it's usually smaller, and in an alloy it also counts how the atoms share the space.", "Our own script averages the atoms' charges, and gives any maximum of the density on a bond between two like atoms of a non-metal or metalloid to those atoms.", "The remaining notes are on the crystal's structure and ground state.", "r²SCAN puts Cu's and Ag's filled d levels too high, so such a compound's gap is typically 1 to 2 eV too narrow, and can close."], "caution": "The crystal's structure or ground state is in some doubt; see the notes after the results.", "structure": {"cell": {"a": 15.772, "b": 3.999, "c": 5.419, "beta": 100.03}, "sites": [["Ag", "4i", 0.3011, 0, 0.8248], ["Ag", "4i", 0.4058, 0, 0.4241], ["Rh", "2a", 0, 0, 0], ["F", "2b", 0, 0.5, 0], ["F", "4i", 0.0678, 0, 0.3415], ["F", "4i", 0.109, 0, -0.1319], ["F", "4i", 0.2597, 0, 0.2732]], "relaxed_in": "r²SCAN", "starting_structure": "a calculated one from the Alexandria database"}, "values": {"mean_charges_e": {"Ag": 0.77, "Rh": 1.67, "F": -0.68}, "charges_of_unlike_sites_e": {"F1": -0.67, "F2": -0.65, "F3": -0.67, "F4": -0.73}, "mean_basin_volumes_Å3": {"Ag": 18.2, "Rh": 11.5, "F": 12.0}}, "ground_state": {"method": "r²SCAN", "program": "our DFT code", "energy_above_hull_meV_per_atom": 66, "magnetic_order": "none"}, "notes_on_the_results": {"notes": ["The remaining notes are on the crystal's structure and ground state.", "The crystal's relaxation moved far from the starting structure."]}, "run_times": {"this_property": ["Our DFT code, r²SCAN single point with Bader charges (12 atoms, 240 k-points): 52 s on 4 vCPUs (Intel Xeon)."]}}